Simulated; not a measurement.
{"formula": "SrZnF4", "space_group": "I4_1/a", "property": "band gap", "method": {"name": "HSE06, without phonons or spin–orbit coupling, but for the values that name the coupling", "program": "dft", "known_error": "In our tests on 19 halides to which it gave over 6 eV, HSE06 was 2 eV narrower than the measured gap on average."}, "structure": {"origin_choice": 2, "cell": {"a": 5.444, "c": 11.636}, "sites": [["Sr", "4a", 0, 0.25, 0.125], ["Zn", "4b", 0, 0.25, 0.625], ["F", "16f", 0.1643, -0.0033, 0.7103]], "relaxed_in": "r²SCAN", "starting_structure": "a measured one from the Crystallography Open Database"}, "values": {"band_gap_eV": 7.61, "gap_type": "direct", "valence_top_at": "Γ", "conduction_bottom_at": "Γ", "least_direct_gap_eV": 7.61, "band_gap_with_spin_orbit_eV": 7.6}, "ground_state": {"method": "r²SCAN", "program": "dft", "energy_above_hull_meV_per_atom": 17, "band_gap_eV": 5.92, "magnetic_order": "none"}, "notes_on_the_results": {"notes": ["The gap with spin–orbit coupling is HSE06's, less the 0.01 eV that the coupling takes from the gap in r²SCAN on this structure."]}, "run_times": {"this_property": ["HSE06 single point with band energies (12 atoms, 32 k-points, bands at 1 k-point): 34 s on 16 vCPUs (Intel Xeon).", "r²SCAN+SOC single point with band energies (12 atoms, 75 k-points, with a search for the band edges): 22 s on 16 vCPUs (AMD EPYC).", "Together these used 15 vCPU-minutes.", "Of these, the runs added for a study of the band edges with spin–orbit coupling used 5.9 vCPU-minutes."]}}